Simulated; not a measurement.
{"formula": "Ce3Ni2Sn7", "space_group": "Cmmm", "property": "surface energy and work function", "of": {"face": "(0 1 0)", "termination": "Sn, with Ce at 0.92 Å beneath it as cut"}, "method": {"name": "r²SCAN on a slab", "program": "dft"}, "notes": ["The cut breaks 19.0 Ce–Sn (3.51 to 3.52 Å) and 9.5 Sn–Sn (2.88 Å) bonds per nm², for the two new faces together.", "The slab is bare and stoichiometric. A learned potential (PET-OMat) chose its cut and starting positions, from which r²SCAN relaxed it.", "The values leave out spin–orbit coupling.", "The remaining notes are on the crystal's structure and ground state.", "r²SCAN leaves the 4f electron of trivalent Ce at the Fermi level, which can make an insulator a metal. A partly filled 4f shell has several states in r²SCAN, and a calculation can end in one that is up to 0.1 eV per atom above the lowest.", "r²SCAN can give a metal moments that are too large, or that the real one lacks, and can choose the wrong order."], "caution": "Some of these results are doubtful; see the notes after them.", "structure": {"cell": {"a": 4.601, "b": 27.496, "c": 4.581}, "sites": [["Ce", "2a", 0, 0, 0], ["Ce", "4j", 0, 0.3153, 0.5], ["Ni", "4i", 0, 0.1279, 0], ["Sn", "2c", 0.5, 0, 0.5], ["Sn", "4i", 0, 0.2184, 0], ["Sn", "4i", 0, 0.4105, 0], ["Sn", "4j", 0, 0.089, 0.5]], "relaxed_in": "r²SCAN", "starting_structure": "a measured one from the Crystallography Open Database", "slab": {"atoms": 12, "thickness_A": 13.7, "surface_cell": {"a": 4.58, "b": 4.6, "gamma": 90.0}}}, "values": {"surface_energy_J_per_m2": null, "work_function_eV": null}, "ground_state": {"method": "r²SCAN", "program": "dft", "energy_above_hull_meV_per_atom": 0, "magnetic_order": "ferrimagnetic", "kind_of_order_is_decided_in_this_method": false}, "notes_on_the_results": {"notes": ["Those differ slightly, which adds to the error of any difference between the runs, and can by itself fail a check.", "The slab, or the cell that it's set against, may not have kept the crystal's state of spins and orbitals. So its figures are unreliable, and none is given as a value.", "The remaining notes are on the crystal's structure and ground state.", "The magnetic order is undecided, since the lowest states are too close to rank with confidence.", "A further run with spin–orbit coupling ended with markedly other moments than the ground state's, which may or may not be the coupling's doing."], "on_the_method": {"known_error": "None applies, since it gives no value."}}, "run_times": {"this_property": ["The learned potential PET-OMat, first guess at the structure, which DFT may not use (12 atoms): 8 s on 4 vCPUs (Intel Xeon).", "The learned potential PET-OMat, screening and relaxations of candidate slabs, 3 runs (at most 96 atoms): from 27 s (1 face) to 6.4 min (15 faces) on 16 vCPUs, summing to 7.3 min.", "r²SCAN relaxation in a fixed cell, with its SCF unconverged, 3 runs (spin-polarised, cell with vacuum): from 5.4 min (12 atoms, 64 k-points) to 4.6 h (48 atoms, 18 k-points) on 16 vCPUs, summing to 6.4 h.", "r²SCAN relaxation in a fixed cell, out of memory (48 atoms, 18 k-points, spin-polarised, cell with vacuum): 3 s on 32 vCPUs (Intel Xeon).", "r²SCAN relaxation in a fixed cell (12 atoms, 64 k-points, spin-polarised, cell with vacuum, 3 steps): 19 min on 16 vCPUs (AMD EPYC).", "r²SCAN single point, 3 runs (12 atoms, spin-polarised): from 9.9 min (720 k-points) to 23 min (144 k-points, cell with vacuum) on 16 vCPUs (AMD EPYC), summing to 43 min.", "r²SCAN relaxation in a fixed cell (36 atoms, 24 k-points, spin-polarised, cell with vacuum, 7 steps): 12 min on 16 vCPUs (AMD EPYC).", "r²SCAN single point (36 atoms, 48 k-points, spin-polarised, cell with vacuum): 13 min on 16 vCPUs (AMD EPYC).", "Together these used 128 vCPU-hours.", "These runs were for 3 cuts of its faces together."]}}